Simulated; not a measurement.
{"material": "amorphous Y₀.₇Ga₀.₃O₀.₉₁N₀.₃₉ on 4H-SiC", "family": "amorphous insulators on GaN and silicon carbide", "design": {"channel": "4H-SiC", "host": "Y", "guest": "Ga", "share": 0.3, "nitrogen": 0.3}, "what": "one periodic stack of amorphous Y₀.₇Ga₀.₃O₀.₉₁N₀.₃₉ and 4H-SiC(0001), with two interfaces", "formula": "Ga13Y31C120H24N20O48Si120", "method": "Quenched from the melt with the learned potential PET-MAD, and partly relaxed in r²SCAN with the channel's inner planes held. The barriers use this stack's line-up, HSE06 edges for the channel, and dielectric-dependent PBE0 edges for the vibrating glass. The channel is two mirrored halves, whose backs are capped with hydrogen and face each other across a gap.", "check_against_measurements": {"summary": "Barriers for holes were compared with 18 photoemission values from three groups, mostly of simple oxides on GaN. A change of insulator within one group's values was 0.63 eV off, against 1.03 eV for predicting no change, but among the metal oxides alone it was hardly better than predicting no change. Barriers for electrons failed the same check (1.6 eV off, no better than no change), and oxynitrides, the interface's own dipole and the other properties are unchecked.", "properties": {"barrier for holes": {"bar": "missed, with an error in a change of 0.63 eV, where 0.5 was allowed and predicting no change gives 1.03", "least_change_taken_as_resolved": "0.65 eV"}}, "failed": {"barrier for electrons": "an error in a change of 1.63 eV, against a bar of 0.50 and 1.60 for predicting no change"}}, "known_limit": "Against 12 measured cases on GaN and SiC, ten of this method's conduction edges were within about 0.8 eV, as often high as low. MgO's was about 3 eV too low, and that of an oxide of Al and Ti 1.5 eV too high. So a change in the barrier for electrons between insulators was no better than predicting none.", "caveats": ["By our own rule, a cell is partly crystallised if its cations' strongest Bragg peak is over half a perfect crystal's. Glassy ones have 0.15 to 0.4 of it, and some lie between.", "The hybrid's gaps of these glasses can miss those of real films by about 2 eV either way. Silica's is 9.9 eV against a measured 8.9 (Afanas'ev and Stesmans, 2000), and MgO's barriers on GaN are 2.3 eV for holes and 0.1 for electrons, against a measured 1.2 and 2.8 (Supardan and colleagues, 2019)."], "quench_ps": 13.8, "partly_crystallised": false, "strongest_bragg_peak_of_the_cations": 0.312, "barriers_ev": {"electrons": -0.047, "holes": 0.85}, "r2scan_gap_at_one_k_point_ev": 0.039, "largest_force_left_ev_angstrom": 0.204, "structure_from_learned_potential": {"lattice_angstrom": [[9.228, 5.328, 0.0], [-9.228, 5.328, 0.0], [0.0, 0.0, 47.404]], "sites_fractional": [["Si", 0.0015, 0.4991, 0.5782], ["Si", 0.1639, 0.8298, 0.5771], ["Si", 0.9995, 0.0005, 0.5768], ["Si", 0.1684, 0.3379, 0.5783], ["Si", 0.336, 0.6691, 0.5786], ["Si", 0.3284, 0.1604, 0.5777], ["Si", 0.4974, 0.4986, 0.578], ["Si", 0.6671, 0.8362, 0.5797], ["Si", 0.4993, 0.9979, 0.5774], ["Si", 0.6602, 0.3287, 0.5778], ["Si", 0.8282, 0.6628, 0.58], ["Si", 0.8361, 0.1686, 0.5789], ["C", 0.1667, 0.6659, 0.5646], ["C", 0.3314, 0.9954, 0.564], ["C", 0.1656, 0.1681, 0.5645], ["C", 0.3342, 0.5021, 0.5645], ["C", 0.5019, 0.834, 0.5647], ["C", 0.4958, 0.3311, 0.5644], ["C", 0.6651, 0.667, 0.5656], ["C", 0.8326, 0.0004, 0.5649], ["C", 0.6665, 0.1652, 0.565], ["C", 0.8311, 0.4977, 0.5657], ["C", 0.997, 0.8302, 0.565], ["C", 0.0003, 0.3338, 0.5645], ["Si", 0.1668, 0.6665, 0.525], ["Si", 0.3329, 0.999, 0.5247], ["Si", 0.1665, 0.1673, 0.525], ["Si", 0.3335, 0.5004, 0.5251], ["Si", 0.5005, 0.8333, 0.5252], ["Si", 0.4992, 0.3332, 0.525], ["Si", 0.6665, 0.667, 0.5256], ["Si", 0.8328, 0.0, 0.5253], ["Si", 0.6669, 0.1664, 0.5252], ["Si", 0.8329, 0.4998, 0.5256], ["Si", 0.9991, 0.8323, 0.5251], ["Si", 0.9999, 0.3332, 0.5251], ["C", 0.1667, 0.5, 0.5118], ["C", 0.3333, 0.8333, 0.5118], ["C", 0.1667, 1.0, 0.5118], ["C", 0.3333, 0.3333, 0.5118], ["C", 0.5, 0.6667, 0.5118], ["C", 0.5, 0.1667, 0.5118], ["C", 0.6667, 0.5, 0.5118], ["C", 0.8333, 0.8333, 0.5118], ["C", 0.6667, 1.0, 0.5118], ["C", 0.8333, 0.3333, 0.5118], ["C", 0.0, 0.6667, 0.5118], ["C", 0.0, 0.1667, 0.5118], ["Si", 0.1667, 0.5, 0.4719], ["Si", 0.3333, 0.8333, 0.4719], ["Si", 0.1667, 1.0, 0.4719], ["Si", 0.3333, 0.3333, 0.4719], ["Si", 0.5, 0.6667, 0.4719], ["Si", 0.5, 0.1667, 0.4719], ["Si", 0.6667, 0.5, 0.4719], ["Si", 0.8333, 0.8333, 0.4719], ["Si", 0.6667, 1.0, 0.4719], ["Si", 0.8333, 0.3333, 0.4719], ["Si", 0.0, 0.6667, 0.4719], ["Si", 0.0, 0.1667, 0.4719], ["C", 0.1667, 0.6667, 0.4586], ["C", 0.3333, 0.0, 0.4586], ["C", 0.1667, 0.1667, 0.4586], ["C", 0.3333, 0.5, 0.4586], ["C", 0.5, 0.8333, 0.4586], ["C", 0.5, 0.3333, 0.4586], ["C", 0.6667, 0.6667, 0.4586], ["C", 0.8333, 0.0, 0.4586], ["C", 0.6667, 0.1667, 0.4586], ["C", 0.8333, 0.5, 0.4586], ["C", 0.0, 0.8333, 0.4586], ["C", 0.0, 0.3333, 0.4586], ["Si", 0.1667, 0.6667, 0.4187], ["Si", 0.3333, 0.0, 0.4187], ["Si", 0.1667, 0.1667, 0.4187], ["Si", 0.3333, 0.5, 0.4187], ["Si", 0.5, 0.8333, 0.4187], ["Si", 0.5, 0.3333, 0.4187], ["Si", 0.6667, 0.6667, 0.4187], ["Si", 0.8333, 0.0, 0.4187], ["Si", 0.6667, 0.1667, 0.4187], ["Si", 0.8333, 0.5, 0.4187], ["Si", 0.0, 0.8333, 0.4187], ["Si", 0.0, 0.3333, 0.4187], ["C", 1.0, 0.5, 0.4056], ["C", 0.1667, 0.8333, 0.4056], ["C", 0.0, 0.0, 0.4056], ["C", 0.1667, 0.3333, 0.4056], ["C", 0.3333, 0.6667, 0.4056], ["C", 0.3333, 0.1667, 0.4056], ["C", 0.5, 0.5, 0.4056], ["C", 0.6667, 0.8333, 0.4056], ["C", 0.5, 1.0, 0.4056], ["C", 0.6667, 0.3333, 0.4056], ["C", 0.8333, 0.6667, 0.4056], ["C", 0.8333, 0.1667, 0.4056], ["Si", 1.0, 0.5, 0.3656], ["Si", 0.1667, 0.8333, 0.3656], ["Si", 0.0, 0.0, 0.3656], ["Si", 0.1667, 0.3333, 0.3656], ["Si", 0.3333, 0.6667, 0.3656], ["Si", 0.3333, 0.1667, 0.3656], ["Si", 0.5, 0.5, 0.3656], ["Si", 0.6667, 0.8333, 0.3656], ["Si", 0.5, 1.0, 0.3656], ["Si", 0.6667, 0.3333, 0.3656], ["Si", 0.8333, 0.6667, 0.3656], ["Si", 0.8333, 0.1667, 0.3656], ["C", 0.1667, 0.6667, 0.3523], ["C", 0.3333, 0.0, 0.3523], ["C", 0.1667, 0.1667, 0.3523], ["C", 0.3333, 0.5, 0.3523], ["C", 0.5, 0.8333, 0.3523], ["C", 0.5, 0.3333, 0.3523], ["C", 0.6667, 0.6667, 0.3523], ["C", 0.8333, 0.0, 0.3523], ["C", 0.6667, 0.1667, 0.3523], ["C", 0.8333, 0.5, 0.3523], ["C", 0.0, 0.8333, 0.3523], ["C", 0.0, 0.3333, 0.3523], ["H", 0.1667, 0.6667, 0.3298], ["H", 0.3333, 0.0, 0.3298], ["H", 0.1667, 0.1667, 0.3298], ["H", 0.3333, 0.5, 0.3298], ["H", 0.5, 0.8333, 0.3298], ["H", 0.5, 0.3333, 0.3298], ["H", 0.6667, 0.6667, 0.3298], ["H", 0.8333, 0.0, 0.3298], ["H", 0.6667, 0.1667, 0.3298], ["H", 0.8333, 0.5, 0.3298], ["H", 0.0, 0.8333, 0.3298], ["H", 0.0, 0.3333, 0.3298], ["Si", 0.0036, 0.5147, 0.999], ["Si", 0.1737, 0.845, 0.0006], ["Si", 0.0029, 0.0056, 0.9991], ["Si", 0.1706, 0.3415, 0.9961], ["Si", 0.3326, 0.6734, 0.9995], ["Si", 0.3397, 0.1722, 0.9988], ["Si", 0.5001, 0.5039, 0.9971], ["Si", 0.6663, 0.8359, 0.008], ["Si", 0.4983, 0.0032, 0.0002], ["Si", 0.67, 0.3432, 0.9988], ["Si", 0.836, 0.6771, 0.9972], ["Si", 0.8269, 0.1681, 0.9975], ["C", 0.1693, 0.6746, 0.0139], ["C", 0.3373, 0.0075, 0.0145], ["C", 0.1693, 0.1729, 0.0118], ["C", 0.3351, 0.5056, 0.012], ["C", 0.5007, 0.8376, 0.0141], ["C", 0.5031, 0.3405, 0.0126], ["C", 0.6673, 0.6691, 0.0131], ["C", 0.8345, 0.0048, 0.0129], ["C", 0.6661, 0.1729, 0.0127], ["C", 0.8349, 0.5091, 0.0125], ["C", 0.001, 0.8393, 0.0128], ["C", 0.9993, 0.3386, 0.0106], ["Si", 0.1666, 0.6673, 0.0531], ["Si", 0.3341, 0.0019, 0.0533], ["Si", 0.1676, 0.1681, 0.052], ["Si", 0.333, 0.4999, 0.052], ["Si", 0.4991, 0.8336, 0.0541], ["Si", 0.5003, 0.3343, 0.0524], ["Si", 0.6666, 0.6656, 0.0534], ["Si", 0.8346, 0.0018, 0.0536], ["Si", 0.6668, 0.1689, 0.0525], ["Si", 0.8337, 0.5017, 0.0524], ["Si", 0.0002, 0.8341, 0.0526], ["Si", 1.0, 0.3346, 0.0515], ["C", 0.1667, 0.5, 0.0663], ["C", 0.3333, 0.8333, 0.0663], ["C", 0.1667, 1.0, 0.0663], ["C", 0.3333, 0.3333, 0.0663], ["C", 0.5, 0.6667, 0.0663], ["C", 0.5, 0.1667, 0.0663], ["C", 0.6667, 0.5, 0.0663], ["C", 0.8333, 0.8333, 0.0663], ["C", 0.6667, 1.0, 0.0663], ["C", 0.8333, 0.3333, 0.0663], ["C", 0.0, 0.6667, 0.0663], ["C", 0.0, 0.1667, 0.0663], ["Si", 0.1667, 0.5, 0.1062], ["Si", 0.3333, 0.8333, 0.1062], ["Si", 0.1667, 1.0, 0.1062], ["Si", 0.3333, 0.3333, 0.1062], ["Si", 0.5, 0.6667, 0.1062], ["Si", 0.5, 0.1667, 0.1062], ["Si", 0.6667, 0.5, 0.1062], ["Si", 0.8333, 0.8333, 0.1062], ["Si", 0.6667, 1.0, 0.1062], ["Si", 0.8333, 0.3333, 0.1062], ["Si", 0.0, 0.6667, 0.1062], ["Si", 0.0, 0.1667, 0.1062], ["C", 0.1667, 0.6667, 0.1195], ["C", 0.3333, 0.0, 0.1195], ["C", 0.1667, 0.1667, 0.1195], ["C", 0.3333, 0.5, 0.1195], ["C", 0.5, 0.8333, 0.1195], ["C", 0.5, 0.3333, 0.1195], ["C", 0.6667, 0.6667, 0.1195], ["C", 0.8333, 0.0, 0.1195], ["C", 0.6667, 0.1667, 0.1195], ["C", 0.8333, 0.5, 0.1195], ["C", 0.0, 0.8333, 0.1195], ["C", 0.0, 0.3333, 0.1195], ["Si", 0.1667, 0.6667, 0.1594], ["Si", 0.3333, 0.0, 0.1594], ["Si", 0.1667, 0.1667, 0.1594], ["Si", 0.3333, 0.5, 0.1594], ["Si", 0.5, 0.8333, 0.1594], ["Si", 0.5, 0.3333, 0.1594], ["Si", 0.6667, 0.6667, 0.1594], ["Si", 0.8333, 0.0, 0.1594], ["Si", 0.6667, 0.1667, 0.1594], ["Si", 0.8333, 0.5, 0.1594], ["Si", 0.0, 0.8333, 0.1594], ["Si", 0.0, 0.3333, 0.1594], ["C", 1.0, 0.5, 0.1725], ["C", 0.1667, 0.8333, 0.1725], ["C", 0.0, 0.0, 0.1725], ["C", 0.1667, 0.3333, 0.1725], ["C", 0.3333, 0.6667, 0.1725], ["C", 0.3333, 0.1667, 0.1725], ["C", 0.5, 0.5, 0.1725], ["C", 0.6667, 0.8333, 0.1725], ["C", 0.5, 1.0, 0.1725], ["C", 0.6667, 0.3333, 0.1725], ["C", 0.8333, 0.6667, 0.1725], ["C", 0.8333, 0.1667, 0.1725], ["Si", 1.0, 0.5, 0.2125], ["Si", 0.1667, 0.8333, 0.2125], ["Si", 0.0, 0.0, 0.2125], ["Si", 0.1667, 0.3333, 0.2125], ["Si", 0.3333, 0.6667, 0.2125], ["Si", 0.3333, 0.1667, 0.2125], ["Si", 0.5, 0.5, 0.2125], ["Si", 0.6667, 0.8333, 0.2125], ["Si", 0.5, 1.0, 0.2125], ["Si", 0.6667, 0.3333, 0.2125], ["Si", 0.8333, 0.6667, 0.2125], ["Si", 0.8333, 0.1667, 0.2125], ["C", 0.1667, 0.6667, 0.2258], ["C", 0.3333, 0.0, 0.2258], ["C", 0.1667, 0.1667, 0.2258], ["C", 0.3333, 0.5, 0.2258], ["C", 0.5, 0.8333, 0.2258], ["C", 0.5, 0.3333, 0.2258], ["C", 0.6667, 0.6667, 0.2258], ["C", 0.8333, 0.0, 0.2258], ["C", 0.6667, 0.1667, 0.2258], ["C", 0.8333, 0.5, 0.2258], ["C", 0.0, 0.8333, 0.2258], ["C", 0.0, 0.3333, 0.2258], ["H", 0.1667, 0.6667, 0.2483], ["H", 0.3333, 0.0, 0.2483], ["H", 0.1667, 0.1667, 0.2483], ["H", 0.3333, 0.5, 0.2483], ["H", 0.5, 0.8333, 0.2483], ["H", 0.5, 0.3333, 0.2483], ["H", 0.6667, 0.6667, 0.2483], ["H", 0.8333, 0.0, 0.2483], ["H", 0.6667, 0.1667, 0.2483], ["H", 0.8333, 0.5, 0.2483], ["H", 0.0, 0.8333, 0.2483], ["H", 0.0, 0.3333, 0.2483], ["N", 0.1279, 0.0359, 0.7684], ["N", 0.0453, 0.7043, 0.7764], ["Ga", 0.0534, 0.1321, 0.7463], ["Y", 0.19, 0.0287, 0.6938], ["N", 0.8522, 0.0642, 0.7487], ["Ga", 0.6221, 0.528, 0.8285], ["O", 0.2102, 0.7364, 0.8337], ["Y", 0.8358, 0.9593, 0.7046], ["O", 0.4548, 0.1605, 0.903], ["O", 0.2944, 0.5482, 0.8075], ["Y", 0.4629, 0.3148, 0.64], ["Y", 0.9293, 0.2966, 0.6966], ["N", 0.8721, 0.0107, 0.8641], ["O", 0.6462, 0.3199, 0.612], ["O", 0.4993, 0.3972, 0.8581], ["N", 0.8303, 0.6855, 0.9613], ["O", 0.6661, 0.8433, 0.6142], ["N", 0.3187, 0.1411, 0.6128], ["O", 0.6909, 0.7305, 0.6914], ["Y", 0.8303, 0.188, 0.8783], ["O", 0.6183, 0.1474, 0.7358], ["N", 0.5284, 0.4011, 0.7961], ["N", 0.6848, 0.5158, 0.9022], ["O", 0.795, 0.5059, 0.7278], ["N", 0.8418, 0.3534, 0.7892], ["Ga", 0.988, 0.8306, 0.629], ["O", 0.9404, 0.8792, 0.8216], ["Ga", 0.5126, 0.7251, 0.698], ["Y", 0.4523, 0.9726, 0.7109], ["Y", 0.4432, 0.2057, 0.8307], ["O", 0.8678, 0.3767, 0.9048], ["O", 0.3489, 0.1709, 0.9649], ["O", 0.3523, 0.9808, 0.6671], ["Ga", 0.0363, 0.0132, 0.8539], ["O", 0.2177, 0.847, 0.7229], ["O", 0.9659, 0.858, 0.7224], ["O", 0.0046, 0.5908, 0.6702], ["Y", 0.0639, 0.1799, 0.6428], ["Y", 0.4633, 0.5613, 0.7783], ["Y", 0.5962, 0.1468, 0.9384], ["O", 0.9937, 0.8877, 0.6653], ["Y", 0.6269, 0.3223, 0.706], ["Y", 0.0874, 0.5427, 0.8053], ["O", 0.8691, 0.0986, 0.6692], ["Ga", 0.751, 0.8727, 0.8382], ["Ga", 0.6741, 0.522, 0.9445], ["O", 0.8428, 0.1708, 0.613], ["N", 0.8254, 0.6642, 0.6165], ["Y", 0.8164, 0.9886, 0.933], ["Y", 0.1658, 0.8925, 0.8105], ["Ga", 0.5941, 0.3243, 0.8842], ["Y", 0.1794, 0.1552, 0.9383], ["Y", 0.8256, 0.4533, 0.6409], ["Y", 0.9782, 0.3445, 0.9418], ["Y", 0.2615, 0.9485, 0.8883], ["Y", 0.6745, 0.0629, 0.6464], ["Ga", 0.1962, 0.6475, 0.7331], ["O", 0.1589, 0.8309, 0.6132], ["Y", 0.032, 0.7387, 0.9387], ["N", 0.8056, 0.1492, 0.962], ["Ga", 0.7898, 0.3551, 0.8269], ["O", 0.6613, 0.4892, 0.6667], ["O", 0.6764, 0.3534, 0.9635], ["N", 0.2191, 0.0431, 0.8495], ["Y", 0.6294, 0.6696, 0.6434], ["O", 0.0113, 0.5031, 0.6125], ["O", 0.4926, 0.9939, 0.6123], ["O", 0.674, 0.0402, 0.9083], ["N", 0.3882, 0.5808, 0.8912], ["Y", 0.8534, 0.8971, 0.7805], ["O", 0.9741, 0.4212, 0.8459], ["Ga", 0.0915, 0.8543, 0.7505], ["O", 0.2672, 0.2274, 0.6647], ["O", 0.8082, 0.5487, 0.8301], ["O", 0.1126, 0.7113, 0.8961], ["O", 0.1718, 0.3507, 0.6123], ["O", 0.1057, 0.9569, 0.9126], ["O", 0.418, 0.7459, 0.7288], ["O", 0.341, 0.4002, 0.7474], ["O", 0.6989, 0.683, 0.7687], ["O", 0.4039, 0.5868, 0.6718], ["O", 0.3896, 0.0626, 0.7945], ["O", 0.9996, 0.995, 0.6114], ["Y", 0.7135, 0.1231, 0.7752], ["O", 0.4972, 0.4959, 0.6128], ["Y", 0.3736, 0.2114, 0.7623], ["Y", 0.8746, 0.6678, 0.6947], ["N", 0.0777, 0.171, 0.7085], ["O", 0.4887, 0.9847, 0.9668], ["O", 0.9947, 0.0101, 0.9647], ["O", 0.7141, 0.9519, 0.805], ["N", 0.5121, 0.5126, 0.9615], ["Y", 0.289, 0.3667, 0.7016], ["Ga", 0.5497, 0.567, 0.8832], ["Ga", 0.3311, 0.9901, 0.6293], ["O", 0.5909, 0.9152, 0.685], ["O", 0.9873, 0.1771, 0.914], ["O", 0.339, 0.6761, 0.6123], ["N", 0.5984, 0.6817, 0.8428], ["N", 0.1774, 0.3502, 0.96], ["N", 0.6504, 0.2357, 0.8536], ["Y", 0.3639, 0.6546, 0.8494], ["O", 0.1854, 0.8636, 0.9672], ["Y", 0.7931, 0.5345, 0.7738], ["O", 0.1096, 0.3789, 0.67], ["Y", 0.1887, 0.5719, 0.6456], ["Y", 0.3591, 0.5521, 0.939], ["Y", 0.9235, 0.5525, 0.8757], ["N", 0.7321, 0.2611, 0.6722], ["N", 0.392, 0.195, 0.7153], ["O", 0.3371, 0.6923, 0.966], ["O", 0.0108, 0.5389, 0.9647]]}, "structure_after_r2scan": {"lattice_angstrom": [[9.228, 5.328, 0.0], [-9.228, 5.328, 0.0], [0.0, 0.0, 47.404]], "sites_fractional": [["Si", 0.0018, 0.4983, 0.5783], ["Si", 0.1669, 0.83, 0.5773], ["Si", 0.9979, 0.9968, 0.5773], ["Si", 0.1662, 0.3318, 0.5788], ["Si", 0.3357, 0.6667, 0.5792], ["Si", 0.3287, 0.1593, 0.5797], ["Si", 0.4981, 0.4986, 0.5778], ["Si", 0.6673, 0.8339, 0.5784], ["Si", 0.501, 0.9978, 0.5778], ["Si", 0.6589, 0.3287, 0.5778], ["Si", 0.8302, 0.6606, 0.5802], ["Si", 0.8328, 0.1699, 0.5789], ["C", 0.1673, 0.6649, 0.565], ["C", 0.333, 0.9963, 0.5648], ["C", 0.1649, 0.1644, 0.5653], ["C", 0.3319, 0.4985, 0.5651], ["C", 0.5007, 0.8319, 0.5649], ["C", 0.4941, 0.3297, 0.5648], ["C", 0.6663, 0.6656, 0.5654], ["C", 0.8326, 0.0011, 0.5653], ["C", 0.6648, 0.165, 0.5647], ["C", 0.8312, 0.4956, 0.5657], ["C", 0.9981, 0.8286, 0.5651], ["C", 0.0002, 0.3319, 0.5648], ["Si", 0.1671, 0.6665, 0.5252], ["Si", 0.3336, 0.9998, 0.5251], ["Si", 0.167, 0.1669, 0.5254], ["Si", 0.3331, 0.4999, 0.5254], ["Si", 0.5002, 0.8331, 0.5252], ["Si", 0.4986, 0.3325, 0.5252], ["Si", 0.667, 0.6667, 0.5254], ["Si", 0.8333, 0.0008, 0.5253], ["Si", 0.6666, 0.1665, 0.5251], ["Si", 0.8331, 0.4996, 0.5256], ["Si", 0.9995, 0.8321, 0.5252], ["Si", 0.0002, 0.3331, 0.5252], ["C", 0.1667, 0.5, 0.5118], ["C", 0.3333, 0.8333, 0.5118], ["C", 0.1667, 1.0, 0.5118], ["C", 0.3333, 0.3333, 0.5118], ["C", 0.5, 0.6667, 0.5118], ["C", 0.5, 0.1667, 0.5118], ["C", 0.6667, 0.5, 0.5118], ["C", 0.8333, 0.8333, 0.5118], ["C", 0.6667, 1.0, 0.5118], ["C", 0.8333, 0.3333, 0.5118], ["C", 0.0, 0.6667, 0.5118], ["C", 0.0, 0.1667, 0.5118], ["Si", 0.1667, 0.5, 0.4719], ["Si", 0.3333, 0.8333, 0.4719], ["Si", 0.1667, 1.0, 0.4719], ["Si", 0.3333, 0.3333, 0.4719], ["Si", 0.5, 0.6667, 0.4719], ["Si", 0.5, 0.1667, 0.4719], ["Si", 0.6667, 0.5, 0.4719], ["Si", 0.8333, 0.8333, 0.4719], ["Si", 0.6667, 1.0, 0.4719], ["Si", 0.8333, 0.3333, 0.4719], ["Si", 0.0, 0.6667, 0.4719], ["Si", 0.0, 0.1667, 0.4719], ["C", 0.1667, 0.6667, 0.4586], ["C", 0.3333, 0.0, 0.4586], ["C", 0.1667, 0.1667, 0.4586], ["C", 0.3333, 0.5, 0.4586], ["C", 0.5, 0.8333, 0.4586], ["C", 0.5, 0.3333, 0.4586], ["C", 0.6667, 0.6667, 0.4586], ["C", 0.8333, 0.0, 0.4586], ["C", 0.6667, 0.1667, 0.4586], ["C", 0.8333, 0.5, 0.4586], ["C", 0.0, 0.8333, 0.4586], ["C", 0.0, 0.3333, 0.4586], ["Si", 0.1667, 0.6667, 0.4187], ["Si", 0.3333, 0.0, 0.4187], ["Si", 0.1667, 0.1667, 0.4187], ["Si", 0.3333, 0.5, 0.4187], ["Si", 0.5, 0.8333, 0.4187], ["Si", 0.5, 0.3333, 0.4187], ["Si", 0.6667, 0.6667, 0.4187], ["Si", 0.8333, 0.0, 0.4187], ["Si", 0.6667, 0.1667, 0.4187], ["Si", 0.8333, 0.5, 0.4187], ["Si", 0.0, 0.8333, 0.4187], ["Si", 0.0, 0.3333, 0.4187], ["C", 1.0, 0.5, 0.4056], ["C", 0.1667, 0.8333, 0.4056], ["C", 0.0, 0.0, 0.4056], ["C", 0.1667, 0.3333, 0.4056], ["C", 0.3333, 0.6667, 0.4056], ["C", 0.3333, 0.1667, 0.4056], ["C", 0.5, 0.5, 0.4056], ["C", 0.6667, 0.8333, 0.4056], ["C", 0.5, 1.0, 0.4056], ["C", 0.6667, 0.3333, 0.4056], ["C", 0.8333, 0.6667, 0.4056], ["C", 0.8333, 0.1667, 0.4056], ["Si", 1.0, 0.5, 0.3656], ["Si", 0.1667, 0.8333, 0.3656], ["Si", 0.0, 0.0, 0.3656], ["Si", 0.1667, 0.3333, 0.3656], ["Si", 0.3333, 0.6667, 0.3656], ["Si", 0.3333, 0.1667, 0.3656], ["Si", 0.5, 0.5, 0.3656], ["Si", 0.6667, 0.8333, 0.3656], ["Si", 0.5, 1.0, 0.3656], ["Si", 0.6667, 0.3333, 0.3656], ["Si", 0.8333, 0.6667, 0.3656], ["Si", 0.8333, 0.1667, 0.3656], ["C", 0.1667, 0.6667, 0.3523], ["C", 0.3333, 0.0, 0.3523], ["C", 0.1667, 0.1667, 0.3523], ["C", 0.3333, 0.5, 0.3523], ["C", 0.5, 0.8333, 0.3523], ["C", 0.5, 0.3333, 0.3523], ["C", 0.6667, 0.6667, 0.3523], ["C", 0.8333, 0.0, 0.3523], ["C", 0.6667, 0.1667, 0.3523], ["C", 0.8333, 0.5, 0.3523], ["C", 0.0, 0.8333, 0.3523], ["C", 0.0, 0.3333, 0.3523], ["H", 0.1667, 0.6667, 0.3298], ["H", 0.3333, 0.0, 0.3298], ["H", 0.1667, 0.1667, 0.3298], ["H", 0.3333, 0.5, 0.3298], ["H", 0.5, 0.8333, 0.3298], ["H", 0.5, 0.3333, 0.3298], ["H", 0.6667, 0.6667, 0.3298], ["H", 0.8333, 0.0, 0.3298], ["H", 0.6667, 0.1667, 0.3298], ["H", 0.8333, 0.5, 0.3298], ["H", 0.0, 0.8333, 0.3298], ["H", 0.0, 0.3333, 0.3298], ["Si", 0.0017, 0.5077, 0.9989], ["Si", 0.1701, 0.8386, 0.9997], ["Si", 0.0027, 0.0021, 0.9989], ["Si", 0.1734, 0.3381, 0.9969], ["Si", 0.3331, 0.6708, 0.9997], ["Si", 0.3373, 0.168, 0.9996], ["Si", 0.4998, 0.5, 0.9989], ["Si", 0.6658, 0.835, 0.0077], ["Si", 0.4968, 0.9999, 0.0003], ["Si", 0.6679, 0.3357, 0.9994], ["Si", 0.8314, 0.67, 0.9982], ["Si", 0.8295, 0.1638, 0.9971], ["C", 0.1674, 0.6699, 0.0134], ["C", 0.3337, 0.0018, 0.0141], ["C", 0.1678, 0.1689, 0.0123], ["C", 0.3347, 0.5032, 0.0127], ["C", 0.4995, 0.835, 0.0142], ["C", 0.5021, 0.3362, 0.0131], ["C", 0.6653, 0.6674, 0.0136], ["C", 0.8352, 0.0016, 0.0129], ["C", 0.6666, 0.1681, 0.0126], ["C", 0.8331, 0.5034, 0.0126], ["C", 0.9993, 0.835, 0.0126], ["C", 0.9998, 0.3352, 0.0108], ["Si", 0.1664, 0.6668, 0.0528], ["Si", 0.3333, 0.0007, 0.0531], ["Si", 0.1671, 0.1673, 0.0523], ["Si", 0.333, 0.4997, 0.0525], ["Si", 0.4993, 0.8334, 0.0541], ["Si", 0.5001, 0.3335, 0.0527], ["Si", 0.6663, 0.6657, 0.0539], ["Si", 0.8343, 0.001, 0.0535], ["Si", 0.6669, 0.1677, 0.0525], ["Si", 0.8337, 0.5009, 0.0525], ["Si", 0.0, 0.8333, 0.0525], ["Si", 0.0003, 0.3339, 0.0517], ["C", 0.1667, 0.5, 0.0663], ["C", 0.3333, 0.8333, 0.0663], ["C", 0.1667, 1.0, 0.0663], ["C", 0.3333, 0.3333, 0.0663], ["C", 0.5, 0.6667, 0.0663], ["C", 0.5, 0.1667, 0.0663], ["C", 0.6667, 0.5, 0.0663], ["C", 0.8333, 0.8333, 0.0663], ["C", 0.6667, 1.0, 0.0663], ["C", 0.8333, 0.3333, 0.0663], ["C", 0.0, 0.6667, 0.0663], ["C", 0.0, 0.1667, 0.0663], ["Si", 0.1667, 0.5, 0.1062], ["Si", 0.3333, 0.8333, 0.1062], ["Si", 0.1667, 1.0, 0.1062], ["Si", 0.3333, 0.3333, 0.1062], ["Si", 0.5, 0.6667, 0.1062], ["Si", 0.5, 0.1667, 0.1062], ["Si", 0.6667, 0.5, 0.1062], ["Si", 0.8333, 0.8333, 0.1062], ["Si", 0.6667, 1.0, 0.1062], ["Si", 0.8333, 0.3333, 0.1062], ["Si", 0.0, 0.6667, 0.1062], ["Si", 0.0, 0.1667, 0.1062], ["C", 0.1667, 0.6667, 0.1195], ["C", 0.3333, 0.0, 0.1195], ["C", 0.1667, 0.1667, 0.1195], ["C", 0.3333, 0.5, 0.1195], ["C", 0.5, 0.8333, 0.1195], ["C", 0.5, 0.3333, 0.1195], ["C", 0.6667, 0.6667, 0.1195], ["C", 0.8333, 0.0, 0.1195], ["C", 0.6667, 0.1667, 0.1195], ["C", 0.8333, 0.5, 0.1195], ["C", 0.0, 0.8333, 0.1195], ["C", 0.0, 0.3333, 0.1195], ["Si", 0.1667, 0.6667, 0.1594], ["Si", 0.3333, 0.0, 0.1594], ["Si", 0.1667, 0.1667, 0.1594], ["Si", 0.3333, 0.5, 0.1594], ["Si", 0.5, 0.8333, 0.1594], ["Si", 0.5, 0.3333, 0.1594], ["Si", 0.6667, 0.6667, 0.1594], ["Si", 0.8333, 0.0, 0.1594], ["Si", 0.6667, 0.1667, 0.1594], ["Si", 0.8333, 0.5, 0.1594], ["Si", 0.0, 0.8333, 0.1594], ["Si", 0.0, 0.3333, 0.1594], ["C", 1.0, 0.5, 0.1725], ["C", 0.1667, 0.8333, 0.1725], ["C", 0.0, 0.0, 0.1725], ["C", 0.1667, 0.3333, 0.1725], ["C", 0.3333, 0.6667, 0.1725], ["C", 0.3333, 0.1667, 0.1725], ["C", 0.5, 0.5, 0.1725], ["C", 0.6667, 0.8333, 0.1725], ["C", 0.5, 1.0, 0.1725], ["C", 0.6667, 0.3333, 0.1725], ["C", 0.8333, 0.6667, 0.1725], ["C", 0.8333, 0.1667, 0.1725], ["Si", 1.0, 0.5, 0.2125], ["Si", 0.1667, 0.8333, 0.2125], ["Si", 0.0, 0.0, 0.2125], ["Si", 0.1667, 0.3333, 0.2125], ["Si", 0.3333, 0.6667, 0.2125], ["Si", 0.3333, 0.1667, 0.2125], ["Si", 0.5, 0.5, 0.2125], ["Si", 0.6667, 0.8333, 0.2125], ["Si", 0.5, 1.0, 0.2125], ["Si", 0.6667, 0.3333, 0.2125], ["Si", 0.8333, 0.6667, 0.2125], ["Si", 0.8333, 0.1667, 0.2125], ["C", 0.1667, 0.6667, 0.2258], ["C", 0.3333, 0.0, 0.2258], ["C", 0.1667, 0.1667, 0.2258], ["C", 0.3333, 0.5, 0.2258], ["C", 0.5, 0.8333, 0.2258], ["C", 0.5, 0.3333, 0.2258], ["C", 0.6667, 0.6667, 0.2258], ["C", 0.8333, 0.0, 0.2258], ["C", 0.6667, 0.1667, 0.2258], ["C", 0.8333, 0.5, 0.2258], ["C", 0.0, 0.8333, 0.2258], ["C", 0.0, 0.3333, 0.2258], ["H", 0.1667, 0.6667, 0.2483], ["H", 0.3333, 0.0, 0.2483], ["H", 0.1667, 0.1667, 0.2483], ["H", 0.3333, 0.5, 0.2483], ["H", 0.5, 0.8333, 0.2483], ["H", 0.5, 0.3333, 0.2483], ["H", 0.6667, 0.6667, 0.2483], ["H", 0.8333, 0.0, 0.2483], ["H", 0.6667, 0.1667, 0.2483], ["H", 0.8333, 0.5, 0.2483], ["H", 0.0, 0.8333, 0.2483], ["H", 0.0, 0.3333, 0.2483], ["N", 0.1248, 0.9703, 0.7707], ["N", 0.0342, 0.6494, 0.7795], ["Ga", 0.0642, 0.0805, 0.7484], ["Y", 0.2118, 0.9824, 0.6963], ["N", 0.8601, 0.0027, 0.7502], ["Ga", 0.6278, 0.4819, 0.8302], ["O", 0.1715, 0.6576, 0.8386], ["Y", 0.8706, 0.9191, 0.7018], ["O", 0.4659, 0.141, 0.9055], ["O", 0.3001, 0.5143, 0.8087], ["Y", 0.4773, 0.3321, 0.642], ["Y", 0.9517, 0.2622, 0.6942], ["N", 0.8633, 0.9476, 0.8735], ["O", 0.6401, 0.3218, 0.612], ["O", 0.5027, 0.3576, 0.8607], ["N", 0.8129, 0.6715, 0.962], ["O", 0.6701, 0.84, 0.6132], ["N", 0.3173, 0.1407, 0.6157], ["O", 0.7245, 0.6891, 0.6902], ["Y", 0.8398, 0.1568, 0.8767], ["O", 0.6085, 0.0724, 0.7371], ["N", 0.5284, 0.3446, 0.7998], ["N", 0.6819, 0.49, 0.9046], ["O", 0.7939, 0.4461, 0.7281], ["N", 0.8367, 0.3006, 0.7903], ["Ga", 0.9968, 0.8208, 0.6283], ["O", 0.9383, 0.8349, 0.8263], ["Ga", 0.5383, 0.6598, 0.6961], ["Y", 0.4722, 0.9085, 0.7076], ["Y", 0.437, 0.1539, 0.8356], ["O", 0.8742, 0.3526, 0.9026], ["O", 0.3439, 0.1681, 0.9658], ["O", 0.361, 0.9415, 0.6678], ["Ga", 0.0388, 0.9594, 0.8668], ["O", 0.2478, 0.7943, 0.7267], ["O", 0.992, 0.7995, 0.7203], ["O", 0.9965, 0.4976, 0.6725], ["Y", 0.1088, 0.15, 0.645], ["Y", 0.4575, 0.497, 0.7812], ["Y", 0.6185, 0.133, 0.9384], ["O", 0.0223, 0.8782, 0.6651], ["Y", 0.6261, 0.2585, 0.7066], ["Y", 0.0811, 0.4851, 0.8045], ["O", 0.8923, 0.0617, 0.6667], ["Ga", 0.7647, 0.8295, 0.8418], ["Ga", 0.6645, 0.4949, 0.9447], ["O", 0.8263, 0.1818, 0.6132], ["N", 0.8292, 0.6594, 0.6168], ["Y", 0.8369, 0.9661, 0.9281], ["Y", 0.1492, 0.84, 0.8145], ["Ga", 0.6139, 0.303, 0.8856], ["Y", 0.1853, 0.1492, 0.9373], ["Y", 0.8164, 0.3728, 0.6406], ["Y", 0.9861, 0.3331, 0.94], ["Y", 0.2743, 0.9263, 0.8957], ["Y", 0.684, 0.0146, 0.6444], ["Ga", 0.2202, 0.596, 0.731], ["O", 0.1678, 0.8322, 0.6132], ["Y", 0.0117, 0.7098, 0.9382], ["N", 0.8179, 0.1432, 0.9616], ["Ga", 0.7812, 0.3025, 0.8276], ["O", 0.6781, 0.4252, 0.6695], ["O", 0.6704, 0.3387, 0.9643], ["N", 0.2176, 0.9875, 0.8555], ["Y", 0.6531, 0.6732, 0.6408], ["O", 0.0111, 0.4962, 0.6127], ["O", 0.4999, 0.9948, 0.6128], ["O", 0.685, 0.0167, 0.9093], ["N", 0.3893, 0.5531, 0.8908], ["Y", 0.8552, 0.8406, 0.7829], ["O", 0.9704, 0.3562, 0.8454], ["Ga", 0.0991, 0.7936, 0.7515], ["O", 0.3003, 0.1876, 0.6696], ["O", 0.8121, 0.4989, 0.834], ["O", 0.1248, 0.6886, 0.9011], ["O", 0.1656, 0.3324, 0.6135], ["O", 0.0893, 0.9365, 0.9116], ["O", 0.4341, 0.6795, 0.725], ["O", 0.3138, 0.3236, 0.7548], ["O", 0.6934, 0.6259, 0.7715], ["O", 0.4467, 0.5102, 0.6711], ["O", 0.3751, 0.0012, 0.8014], ["O", 0.9942, 0.9834, 0.6118], ["Y", 0.7253, 0.0694, 0.7751], ["O", 0.5026, 0.502, 0.6126], ["Y", 0.372, 0.1484, 0.7671], ["Y", 0.8789, 0.6002, 0.6939], ["N", 0.0898, 0.1239, 0.7105], ["O", 0.4859, 0.9822, 0.9669], ["O", 1.0, 0.0057, 0.9644], ["O", 0.7316, 0.9167, 0.8087], ["N", 0.5144, 0.5121, 0.9627], ["Y", 0.3047, 0.3158, 0.7067], ["Ga", 0.5507, 0.5337, 0.8826], ["Ga", 0.3413, 0.9889, 0.631], ["O", 0.5925, 0.8373, 0.678], ["O", 0.0064, 0.1715, 0.9132], ["O", 0.3382, 0.6671, 0.6132], ["N", 0.6044, 0.6375, 0.8441], ["N", 0.1896, 0.3475, 0.9606], ["N", 0.6494, 0.1913, 0.8562], ["Y", 0.374, 0.6291, 0.8485], ["O", 0.1696, 0.8449, 0.9658], ["Y", 0.7903, 0.4789, 0.773], ["O", 0.1469, 0.3433, 0.6716], ["Y", 0.1829, 0.5156, 0.6418], ["Y", 0.3624, 0.5518, 0.9377], ["Y", 0.9725, 0.5329, 0.8708], ["N", 0.7315, 0.1914, 0.6747], ["N", 0.3976, 0.1561, 0.7208], ["O", 0.3413, 0.6866, 0.9661], ["O", 0.0014, 0.5217, 0.9643]]}, "definitions": "The barrier for holes is the channel's valence edge less the insulator's, and that for electrons is the insulator's conduction edge less the channel's. By our own rule, the glass's valence edge passes over one filled level for every 20 anions, which in oxides usually puts it 0.2 to 0.7 eV under the highest, and with nitrogen can put it further. Its conduction edge passes over up to as many empty levels that are spread over fewer than ten atoms.", "run_times": ["r²SCAN and HSE06 on the channel's crystal (8 atoms): 8 s on 16 vCPUs (Intel Xeon).", "melt, quench and vibrations of the glass with PET-MAD, 6 runs (106 atoms): 894 to 1,851 s each on 4 vCPUs (AMD EPYC, Intel Xeon).", "r²SCAN relaxation of the glass in the DFT code, 6 runs (106 atoms): 203 to 1,067 s each on 16 vCPUs (Intel Xeon).", "levels of the glass in the DFT code, once with HSE06 and twice with dielectric-dependent PBE0, 6 runs (106 atoms): 398 to 721 s each on 16 vCPUs (Intel Xeon).", "melt and quench of the insulator on the channel with PET-MAD, 10 runs (280 atoms): 864 to 1,593 s each on 16 vCPUs (AMD EPYC, Intel Xeon).", "r²SCAN relaxation of the stack in the DFT code, 10 runs (376 atoms): 306 to 758 s each on 16 vCPUs (Intel Xeon)."]}